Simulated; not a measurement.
{"formula": "TiMnP", "space_group": "Pnma", "property": "Bader charges", "method": {"name": "r²SCAN, with Bader's analysis of the density", "program": "our DFT code", "known_error": "In our tests on over 100 crystals, our DFT code's and VASP's mean charges of an element differed by 0.01 e in the median, and by about 0.3 e at most, in perchlorates, where our DFT code's match a calculation with all the electrons."}, "notes": ["A Bader charge is not an oxidation state: in a salt it's usually smaller, and in an alloy it also counts how the atoms share the space.", "Our own script averages the atoms' charges, and gives any maximum of the density on a bond between two like atoms of a non-metal or metalloid to those atoms.", "Electrons between the atoms, as in an electride, count as an atom's unless the density has a maximum there.", "The remaining notes are on the crystal's structure and ground state.", "r²SCAN can give a metal moments that are too large, or that the real one lacks, and can choose the wrong order."], "values": {"mean_charges_e": {"Ti": 1.38, "Mn": 0.25, "P": -1.63}, "mean_basin_volumes_Å3": {"Ti": 9.8, "Mn": 11.4, "P": 17.6}}, "structure": {"cell": {"a": 6.152, "b": 3.461, "c": 7.282}, "sites": [["Ti", "4c", 0.0373, 0.25, 0.1734], ["Mn", "4c", 0.1376, 0.25, 0.561], ["P", "4c", 0.2576, 0.25, 0.8679]], "relaxed_in": "r²SCAN", "starting_structure": "a calculated one from the Open Quantum Materials Database"}, "ground_state": {"method": "r²SCAN", "program": "our DFT code", "energy_above_hull_meV_per_atom": 0, "magnetic_order": "ferromagnetic"}, "run_times": {"this_property": ["Our DFT code, r²SCAN single point with Bader charges (12 atoms, 588 k-points, spin-polarised): 38 s on 16 vCPUs (AMD EPYC)."]}}